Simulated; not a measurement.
{"formula": "Cs4NaPu3Br12", "space_group": "Im-3m", "property": "magnetic ground state among collinear orders", "method": {"name": "r²SCAN+rVV10", "program": "dft", "known_error": "On compounds of Ce, Yb and the actinides in our tests, it told rightly whether a magnet has a net moment or is an antiferromagnet in 29 of 41, and gave moments to 30 of 43 that have no magnetic order."}, "notes": ["The moments are spins alone, and a site's is that within a sphere whose radius is about 0.4 of its atom's shortest bond.", "The values with spin–orbit coupling rest on a further run, with no atom moved and the spins started along c. All the others leave it out. A small change in an actinide's spin doesn't show that the coupling matters little.", "The polarisation is averaged over about 0.1 eV.", "A partly filled 5f shell has several states in r²SCAN, and a calculation can end in one that is up to 0.1 eV per atom above the lowest, with another gap and another ranking of the magnetic orders. In our tests, r²SCAN's volumes for metals with moments on plutonium ran from 6% too small to 10% too large. In our tests, r²SCAN put plutonium's dihalides, Pu₂Cl₅ and Pu₂Br₅ 50 to 150 meV per atom below mixtures of the metal and the trihalide. That is doubtful, since a study of the phase diagram of Pu and PuCl₃ found no lower chloride (Los Alamos report LADC-5728).", "The moments on plutonium are the spins alone, without the orbital moment, which opposes the spin and is usually as large or larger. The real moments on plutonium, and their order, may be quite different, and in many such metals they vanish. With five 5f electrons plutonium's real moment is about 1 μB at most, and with six it is zero, so a larger spin here doesn't mean a larger real moment.", "The fillings of the 5f orbitals in these states weren't compared, so some of the difference between them may not be a coupling of the spins.", "Without a U, r²SCAN+rVV10 can turn an insulating oxide or halide with moments into a metal.", "r²SCAN+rVV10 can give a metal moments that are too large, or that the real one lacks, and can choose the wrong order."], "caution": "Some of these results are doubtful; see the notes after them.", "structure": {"cell": {"a": 11.577}, "sites": [["Cs", "8c", 0.25, 0.25, 0.25], ["Na", "2a", 0, 0, 0], ["Pu", "6b", 0, 0.5, 0.5], ["Br", "12d", 0.25, 0, 0.5], ["Br", "12e", 0.2499, 0, 0]], "relaxed_in": "r²SCAN+rVV10", "starting_structure": "a calculated one from the Alexandria database"}, "values": {"magnetic_order": "ferromagnetic", "kind_of_order_is_decided_in_this_method": true, "net_moment_μB_per_formula_unit": 17.0, "magnetisation_T": 0.26, "site_moments_μB": {"Pu": 5.27}, "spin_polarisation_at_fermi_level_percent": 100, "whole_band_gap_of_the_insulating_spin_eV": 4.92, "with_spin_orbit": {"sizes_of_spin_moments_μB": {"Pu": 5.11}, "net_spin_moment_μB_per_formula_unit": 16.59}, "without_it_on_the_same_k_points": {"sizes_of_spin_moments_μB": {"Pu": 5.27}, "net_spin_moment_μB_per_formula_unit": 17.0}, "list_of_orders_from_another_structure_or_filling": [{"order": "parallel spins", "energy_meV_per_magnetic_atom": 0}, {"order": "spins opposed in 2/3 of the Pu–Pu pairs at 5.79 Å", "energy_meV_per_magnetic_atom": 40}, {"order": "spins opposed in all of the Pu–Pu pairs at 5.79 Å", "energy_meV_per_magnetic_atom": 43}]}, "ground_state": {"method": "r²SCAN+rVV10", "program": "dft", "energy_above_hull_meV_per_atom": 6}, "notes_on_the_results": {"notes": ["By their coarse meshes of k-points, the list's energies can be several meV off.", "The runs in the list of orders had another structure, spin state or filling of the orbitals than the ground state, so their energies don't measure the coupling of its spins.", "The pairs that Br bridges at over 140° are Pu–Br–Pu at 5.79 Å (180°).", "This is the lowest state found from 11 collinear starts. The list's distances and energies, per Pu, are from rougher runs with fewer k-points, on one structure close to the final one. With the two compared states relaxed and with the full k-points, the best other state lies 26 meV per Pu higher.", "Parallel spins gain 41 meV per Pu on leaving the crystal's symmetry, under which the electrons share a degenerate level's orbitals equally. That comes from filling some of those orbitals rather than others, together with the distortion, and mostly from the filling if the atoms hardly move.", "Spin–orbit coupling, which the search of orders leaves out, splits an f shell's levels by itself, so the real crystal may gain nothing by distorting.", "A distortion to a lower symmetry strains the crystal by up to 0.2% and shifts atoms by up to 0.05 Å, which is averaged out in the structure that is given.", "It is a half-metal, with its gap in the minority spin. DFT can miss strong correlation in the 5f bands of plutonium, so the real states at the Fermi level may be quite different."]}}